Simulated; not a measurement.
{"reaction": "[VO(H₂O)₅]²⁺ + C₂H₆O₇P₂²⁻ ⇌ [VO(C₂H₆O₇P₂)(H₂O)₃] + 2 H₂O", "what": "Binding of C₂H₆O₇P₂²⁻, to give V(IV) with 1 × 1-hydroxyethane-1,1-diphosphonate, at a net charge of 0", "ligand": {"name": "1-hydroxyethane-1,1-diphosphonate", "as_a_neutral_molecule": "C₂H₈O₇P₂", "SMILES_without_its_movable_protons,_and_with_its_donors_numbered": "[O-:1]P([O-:2])(=[O:3])C(C)([O-:7])P([O-:4])([O-:5])=[O:6]"}, "about": "An equilibrium in water at 25 °C and infinite dilution, of the sort that decides what wet etches, cleans and polishes dissolve and keep in solution. A complex here has one central atom, and is given in its lowest form found, with whatever number of bound waters that has. Ions and ligands are crossed to fill series, so many of these species would really precipitate, polymerise or react further, or form too slowly to be seen, and none of that is considered.", "series": ["Binding of C₂H₆O₇P₂²⁻, to give M(IV) with 1 × 1-hydroxyethane-1,1-diphosphonate, at a net charge of 0", "Binding of L, with a charge of −2, to give V(IV) with 1 × L, at a net charge of 0", "Binding of C₂H₆O₇P₂²⁻, to give V(IV) with n × 1-hydroxyethane-1,1-diphosphonate, at a net charge of +2 − 2n"], "method": {"solvent": "There are two models of the water, both inside a continuum. The fuller one gives each solute 12 explicit outer waters, beyond any that are bound to its centre. The other has no outer waters. The continuum has no hydrogen bonds, and hydrates small or highly charged ions too weakly, so without outer waters a reaction that neutralises charge is often too favourable by many powers of ten.", "structures": "The learned potential OrbMol-v2, with a cheap continuum and corrections from DFT, searched the number of bound waters, the donors, the protons' places, the shape and the conformation. The lowest forms were then relaxed in B3LYP-D4 by PySCF, in C-PCM water with SMD's radii, with def2-SVP on H to F, def2-TZVP on heavier atoms (less the main groups' f functions), and diffuse functions on N, chalcogens and halogens. They were ranked by their free energy in ωB97M-V, the main method, less 8 kJ/mol for each bound water, which is our estimate of its gain from outer waters. The lowest was given outer waters, as were any close second and any likely form with one or two more bound waters, which may last only among outer ones. The lowest of those was then taken, by that method and the potential's vibrations, or by DFT's own where those were in doubt. It's used in every method. The model with no outer waters uses the form from which that cluster was begun, which needn't be its own lowest. Except under its clusters, a species is described below as it is with no outer waters.", "outer_waters": "The learned potential searched about 250 arrangements of the outer waters on that form, and B3LYP-D4 relaxed the whole of the likeliest cluster in which the solute keeps its protons and ligands. Its vibrations are from one-sided differences of DFT's forces, less the potential's estimate of their anharmonic error. A solute X has the chemical potential of X(H₂O)₁₂, less that of (H₂O)₁₂ at a twelfth of the liquid's concentration. One minimum so stands for the liquid's many arrangements. Bound waters may come off as it relaxes, which leaves more than 12 outer ones, and those further ones are subtracted at water's own chemical potential. The solute's conformation isn't searched again among the waters, so it may keep an inner hydrogen bond that they would really open. A free ligand, or an ion with only water's ligands, usually has the mean of two or three independent searches. Any CCSD(T) value with outer waters is ωB97M-V's, plus what CCSD(T) changes in the reaction without them, in which each proton is for this counted as H₃O⁺ less H₂O. There is none if a species has another form among the waters.", "free_energies": "All methods share the terms for nuclear motion: a rigid rotor with B3LYP-D4's unscaled harmonic vibrations, from differences of its forces, with Grimme's free-rotor entropy for modes under about 100 cm⁻¹. Small imaginary wavenumbers, which waters' nearly free turns often give, count as real. The terms include the spin's multiplicity and the symmetry number, which for a complex and its clusters is that of its donors on the nearest ideal polyhedron, halved if it's chiral and its ligand isn't. A linear complex has the whole molecule's, if that is larger. Other forms, conformers and orbital degeneracy aren't counted. Solutes are at 1 mol/L, and water is the pure liquid.", "open_forms": "Where one of the free ligand's lowest forms was closed by a hydrogen bond from an acidic OH, its open conformers were searched too, and the lowest was also given outer waters, unless it lay far higher.", "energies": "Final energies are single points by PySCF, in the def2-TZVPD basis with density fitting, in SMD's continuum of water at 25 °C, with SMD18's radii for Br and I and at least 2 Å for each metal. Elements past Kr have def2's scalar-relativistic core potentials, and there is no other relativity, no spin–orbit coupling and no counterpoise correction. The second continuum is C-PCM, with 1.2 times the van der Waals radii (1.32 Å for H, and at least 2.4 Å for metals) and no surface tensions. The values in a vacuum are on the same structures. There most ions with two or more negative charges don't bind their last electrons, which only the basis holds in. Open shells are unrestricted. Several fillings of the centre's open shell were tried where its levels lie close.", "water": "With outer waters, a water molecule's chemical potential is the step from (H₂O)₁₂ to (H₂O)₁₃, by the means of about 16 searches of each. Without them, it's that of one molecule in the continuum, at 55.34 mol/L.", "properties": "Charges, spins and Wiberg's bond orders are of ωB97M-V's orbitals in SMD, in intrinsic atomic orbitals that are built on the free atoms' Hartree–Fock orbitals. The frontier levels are that calculation's too, where the lowest empty one is often a diffuse state, and the dipole is about the centre of mass.", "tests": "Of 464 species that were searched again with twice the starts, 13 came out over 14 kJ/mol lower with outer waters, which is 2.5 powers of ten in a constant, and 13 as much higher. The largest fall was 25 kJ/mol. Of 925 searches of outer waters on ions that had several, 1 ended over 25 kJ/mol above their middle one, or the lower of two. Such a stray is left out, but wouldn't be noticed in a complex with a ligand, which nearly always has only one. In 189 reactions with no outer waters, ωB97M-V/def2-QZVPPD was 2.9 kJ/mol from the main method on average (4.2% of their free energies' mean size). In 189 reactions with no outer waters, ωB97M-V by Psi4 was 0.9 kJ/mol from the main method on average (1.3% of their free energies' mean size).", "runs": "The runs below include those on rival forms, whose warnings needn't apply to the forms that are used."}, "doubts": ["Some of these results are doubtful; see the notes after them."], "results": [{"model": "with 12 outer waters", "equation": "[VO(H₂O)₅]²⁺ + C₂H₆O₇P₂²⁻ ⇌ [VO(C₂H₆O₇P₂)(H₂O)₃] + 2 H₂O", "known_error": "Against 553 binding constants that were measured, or follow from measured constants, ωB97M-V's values with 12 outer waters were 2.5 powers of ten off on average (50% of their mean size), with a mean error of +1.8. The other methods' average misses were: PBE0-D3(BJ) 3.3, r²SCAN-D4 2.9, CCSD(T) 2.5 (on 131). Between like-charged cases that differ only in the ion or the ligand, the 2741 changes were off by 67% of their measured mean size, and 92% of the 1754 of a power of ten or more had the right sign. Within one oxidation state, the 2708 changes were off by 67% of their measured mean size, and 92% of the 1736 of a power of ten or more had the right sign. The check of ωB97M-V, whose marks were 2 powers of ten, 50% and 85%, was missed. For the 172 with a ligand that we class, like this one, as binding by two donors, the mean error was +2.3, with a standard deviation of 1.8. For the 77 with this case's charges, the mean error was +2.1, with a standard deviation of 2.1. For the 6 with this ion, the mean error was +0.5, with a standard deviation of 1.4. For the 5 with this ligand, the mean error was +2.5, with a standard deviation of 1.8.", "scatter": "Independent searches of one solute's outer waters scatter by about 6 kJ/mol, which here is a standard deviation of about 1.3 in the value.", "log₁₀ K of binding": {"ωB97M-V": 8.4, "PBE0-D3(BJ)": 10.0, "r²SCAN-D4": 8.1}, "agreement": "The 3 methods agree in sign, and span 1.9, or 23% of ωB97M-V's value. They share the structures and the model of the water, whose errors aren't in that spread."}, {"model": "with no outer waters", "equation": "[VO(H₂O)₅]²⁺ + C₂H₆O₇P₂²⁻ ⇌ [VO(C₂H₆O₇P₂)(H₂O)₃] + 2 H₂O", "known_error": "Against 553 binding constants that were measured, or follow from measured constants, ωB97M-V's values with no outer waters were 9.3 powers of ten off on average (185% of their mean size), with a mean error of +9.3. The other methods' average misses were: PBE0-D3(BJ) 10.0, r²SCAN-D4 10.1, LC-ωPBE-D3(BJ) 10.4, CCSD(T) 9.1 (on 188). Between like-charged cases that differ only in the ion or the ligand, the 2741 changes were off by 121% of their measured mean size, and 93% of the 1754 of a power of ten or more had the right sign. Within one oxidation state, the 2708 changes were off by 120% of their measured mean size, and 93% of the 1736 of a power of ten or more had the right sign. The check of ωB97M-V, whose marks were 2 powers of ten, 50% and 85%, was missed. For the 172 with a ligand that we class, like this one, as binding by two donors, the mean error was +9.8, with a standard deviation of 4.6. For the 77 with this case's charges, the mean error was +10.2, with a standard deviation of 3.4. For the 6 with this ion, the mean error was +13.8, with a standard deviation of 3.5. For the 5 with this ligand, the mean error was +17.5, with a standard deviation of 4.3.", "log₁₀ K of binding": {"ωB97M-V": 19.8, "PBE0-D3(BJ)": 21.1, "r²SCAN-D4": 20.1, "LC-ωPBE-D3(BJ)": 20.8}, "agreement": "The 4 methods agree in sign, and span 1.3, or 7% of ωB97M-V's value. They share the structures and the model of the water, whose errors aren't in that spread.", "in_another_continuum": {"ωB97M-V in C-PCM": 28.4}}], "free_energy's_parts_kJ_per_mol": {"ωB97M-V energy in a vacuum": -1614.4, "ωB97M-V SMD solvation": 1507.5, "B3LYP-D4 nuclear motion, with spin and symmetry": -6.0, "total with no outer waters": -112.9, "ωB97M-V change to the model with outer waters": 65.2, "total with 12 outer waters": -47.7}, "species": [{"species": "[VO(H₂O)₅]²⁺", "spin": "doublet", "spins_tried": ["doublet"], "ωB97M-V_⟨S²⟩": 0.769, "coordination_number": 6, "shape": "octahedral", "opposite_each_other": ["H₂O and H₂O", "H₂O and H₂O", "H₂O and O"], "bonds_to_the_centre": [{"donor": "O", "B3LYP-D4_lengths_Å": [1.573], "ωB97M-V_bond_orders": [2.19]}, {"donor": "H₂O", "B3LYP-D4_lengths_Å": [2.045, 2.05, 2.056, 2.06, 2.234], "ωB97M-V_bond_orders": [0.35, 0.34, 0.34, 0.34, 0.18]}], "ωB97M-V_charges_e": {"V": 1.46, "H₂O, on average": 0.19, "O": -0.43}, "ωB97M-V_spin_on_the_centre": 1.16, "most_positive_proton": {"on": "O", "ωB97M-V_charge_e": 0.454, "B3LYP-D4_bond_length_Å": 0.973}, "ωB97M-V_levels_eV": {"highest filled": -10.952, "lowest empty": -0.241}, "ωB97M-V_dipole_D": 12.25, "ωB97M-V_SMD_solvation_energy_kJ_per_mol": -1002.0, "B3LYP-D4_zero_point_energy_kJ_per_mol": 335.9, "symmetry_number": 4, "searched": {"relaxations by the learned potential": 396, "constitutions ranked by DFT": 13, "forms that DFT began to relax": 12}, "other_forms": [{"form": "[VO(H₂O)₄]²⁺", "spin": "doublet", "shape": "square pyramidal", "donors": {"H₂O": 4, "O": 1}, "free_energy_above_it_with_no_outer_waters_kJ_per_mol": {"ωB97M-V": 27.4, "PBE0-D3(BJ)": 23.2, "r²SCAN-D4": 28.2, "LC-ωPBE-D3(BJ)": 22.7}}], "its_clusters_with_outer_waters": [{"hydrogen_bonds_given_to_the_outer_waters": 10, "hydrogen_bonds_taken_from_them": 0, "ωB97M-V_charge_on_them_e": 0.78, "B3LYP-D4_bonds_to_the_centre_Å": {"O": [1.588], "H₂O": [2.02, 2.03, 2.058, 2.071, 2.228]}, "ωB97M-V_chemical_potential_less_that_with_no_outer_waters_kJ_per_mol": -55.7}, {"hydrogen_bonds_given_to_the_outer_waters": 9, "hydrogen_bonds_taken_from_them": 1, "ωB97M-V_charge_on_them_e": 0.7, "B3LYP-D4_bonds_to_the_centre_Å": {"O": [1.583], "H₂O": [2.028, 2.031, 2.039, 2.042, 2.388]}, "ωB97M-V_chemical_potential_less_that_with_no_outer_waters_kJ_per_mol": -37.8}, {"hydrogen_bonds_given_to_the_outer_waters": 10, "hydrogen_bonds_taken_from_them": 2, "ωB97M-V_charge_on_them_e": 0.74, "B3LYP-D4_bonds_to_the_centre_Å": {"O": [1.584], "H₂O": [2.012, 2.02, 2.05, 2.074, 2.325]}, "ωB97M-V_chemical_potential_less_that_with_no_outer_waters_kJ_per_mol": -48.5}]}, {"species": "C₂H₆O₇P₂²⁻", "spin": "singlet", "the_ligands'_movable_protons_are_on": {"phosphoryl O": 2, "alcohol O": 1}, "most_positive_proton": {"on": "O", "ωB97M-V_charge_e": 0.421, "B3LYP-D4_bond_length_Å": 0.972}, "ωB97M-V_most_negative_donor's_charge_e": -1.14, "ωB97M-V_levels_eV": {"highest filled": -9.209, "lowest empty": 0.97}, "ωB97M-V_dipole_D": 12.96, "ωB97M-V_SMD_solvation_energy_kJ_per_mol": -886.7, "B3LYP-D4_zero_point_energy_kJ_per_mol": 276.3, "symmetry_number": 1, "searched": {"relaxations by the learned potential": 528, "constitutions ranked by DFT": 3, "forms that DFT began to relax": 5}, "other_forms": [{"form": "C₂H₆O₇P₂²⁻", "spin": "singlet", "the_ligands'_movable_protons_are_on": {"phosphoryl O": 2, "alcohol O": 1}, "conformation": "closed by a hydrogen bond from an acidic OH to another of its oxygens", "free_energy_above_it_with_no_outer_waters_kJ_per_mol": {"ωB97M-V": -16.5, "PBE0-D3(BJ)": -21.4, "r²SCAN-D4": -20.1, "LC-ωPBE-D3(BJ)": -18.7}}], "forms_compared_with_outer_waters": {"about": "Each is from its own search, and as DFT left it. Their free energies are by ωB97M-V and the learned potential's vibrations, and are unsure by about 10 kJ/mol. ", "forms": [{"form": "C₂H₆O₇P₂²⁻", "spin": "singlet", "the_ligands'_movable_protons_are_on": {"phosphoryl O": 2, "alcohol O": 1}, "free_energy_kJ_per_mol": 0}, {"form": "C₂H₆O₇P₂²⁻", "spin": "singlet", "the_ligands'_movable_protons_are_on": {"phosphoryl O": 2, "alcohol O": 1}, "conformation": "closed by a hydrogen bond from an acidic OH to another of its oxygens", "free_energy_kJ_per_mol": 5}]}, "its_clusters_with_outer_waters": [{"hydrogen_bonds_given_to_the_outer_waters": 3, "hydrogen_bonds_taken_from_them": 12, "ωB97M-V_charge_on_them_e": -0.51, "ωB97M-V_chemical_potential_less_that_with_no_outer_waters_kJ_per_mol": -48.8}, {"hydrogen_bonds_given_to_the_outer_waters": 3, "hydrogen_bonds_taken_from_them": 10, "ωB97M-V_charge_on_them_e": -0.44, "ωB97M-V_chemical_potential_less_that_with_no_outer_waters_kJ_per_mol": -50.6}, {"hydrogen_bonds_given_to_the_outer_waters": 2, "hydrogen_bonds_taken_from_them": 11, "ωB97M-V_charge_on_them_e": -0.51, "ωB97M-V_chemical_potential_less_that_with_no_outer_waters_kJ_per_mol": -40.6}]}, {"species": "[VO(C₂H₆O₇P₂)(H₂O)₃]", "spin": "doublet", "spins_tried": ["doublet"], "ωB97M-V_⟨S²⟩": 0.765, "coordination_number": 6, "shape": "distorted octahedral", "opposite_each_other": ["H₂O and O", "H₂O and phosphoryl O of C₂H₆O₇P₂", "H₂O and phosphoryl O of C₂H₆O₇P₂"], "bonds_to_the_centre": [{"donor": "phosphoryl O of C₂H₆O₇P₂", "B3LYP-D4_lengths_Å": [1.945, 1.956], "ωB97M-V_bond_orders": [0.48, 0.47]}, {"donor": "O", "B3LYP-D4_lengths_Å": [1.586], "ωB97M-V_bond_orders": [2.09]}, {"donor": "H₂O", "B3LYP-D4_lengths_Å": [2.095, 2.102, 2.342], "ωB97M-V_bond_orders": [0.3, 0.29, 0.14]}], "ωB97M-V_charges_e": {"V": 1.41, "C₂H₆O₇P₂": -1.33, "H₂O, on average": 0.14, "O": -0.51}, "ωB97M-V_spin_on_the_centre": 1.11, "the_ligands'_movable_protons_are_on": {"phosphoryl O": 2, "alcohol O": 1}, "most_positive_proton": {"on": "O", "ωB97M-V_charge_e": 0.444, "B3LYP-D4_bond_length_Å": 0.972}, "ωB97M-V_levels_eV": {"highest filled": -9.911, "lowest empty": 0.338}, "ωB97M-V_dipole_D": 21.97, "ωB97M-V_SMD_solvation_energy_kJ_per_mol": -319.6, "B3LYP-D4_zero_point_energy_kJ_per_mol": 489.0, "symmetry_number": 1, "searched": {"relaxations by the learned potential": 252, "constitutions ranked by DFT": 32, "forms that DFT began to relax": 9}, "other_forms": [{"form": "[VO(C₂H₆O₇P₂)(H₂O)₂]", "spin": "doublet", "shape": "octahedral", "donors": {"phosphoryl O of C₂H₆O₇P₂": 2, "alcohol OH of C₂H₆O₇P₂": 1, "H₂O": 2, "O": 1}, "the_ligands'_movable_protons_are_on": {"phosphoryl O": 2, "alcohol O, bound to the centre": 1}, "free_energy_above_it_with_no_outer_waters_kJ_per_mol": {"ωB97M-V": -0.9, "PBE0-D3(BJ)": -4.4, "r²SCAN-D4": -0.6, "LC-ωPBE-D3(BJ)": -6.7}}], "B3LYP-D4_harmonic_wavenumbers_cm⁻¹": "32i 30 53 79 101 106 130 137 151 166 180 182 195 204 211 221 234 238 251 258 266 274 286 296 306 321 327 342 368 380 388 412 430 434 448 467 478 507 536 543 558 645 659 670 694 794 817 851 922 972 996 1005 1020 1065 1089 1104 1132 1205 1223 1309 1381 1433 1441 1574 1578 1606 3042 3130 3146 3641 3709 3731 3734 3746 3749 3808 3808 3808", "B3LYP-D4_atoms_Å": "V 0.000 0.000 0.000; O 0.497 0.334 -1.862; P 0.225 -0.367 -3.195; O 0.960 -1.795 -3.013; O 0.659 0.347 -4.420; C -1.566 -0.804 -3.237; C -1.926 -1.485 -4.560; O -2.243 0.450 -3.083; P -2.043 -1.858 -1.789; O -1.350 -1.291 -0.543; O -1.434 -3.316 -2.063; O -3.521 -1.981 -1.708; H -2.993 -1.755 -4.564; H -1.734 -0.794 -5.393; H -1.336 -2.399 -4.713; O -0.057 -0.847 1.923; O 1.867 0.822 0.476; O 1.347 -1.905 -0.206; O -0.862 1.268 0.406; H 1.138 -2.287 -3.833; H -3.196 0.306 -3.206; H -0.461 -3.328 -2.133; H 0.209 -0.270 2.659; H 0.447 -1.672 2.026; H 2.330 0.464 1.252; H 2.514 0.829 -0.250; H 1.385 -2.144 -1.152; H 2.271 -1.777 0.060", "forms_compared_with_outer_waters": {"about": "Each is from its own search, and as DFT left it. Their free energies are by ωB97M-V and the learned potential's vibrations, and are unsure by about 10 kJ/mol. ", "forms": [{"form": "[VO(C₂H₆O₇P₂)(H₂O)₃]", "spin": "doublet", "shape": "octahedral", "donors": {"phosphoryl O of C₂H₆O₇P₂": 2, "H₂O": 3, "O": 1}, "the_ligands'_movable_protons_are_on": {"phosphoryl O": 2, "alcohol O": 1}, "free_energy_kJ_per_mol": 0}, {"form": "[VO(C₂H₆O₇P₂)(H₂O)₂]", "spin": "doublet", "shape": "octahedral", "donors": {"phosphoryl O of C₂H₆O₇P₂": 2, "alcohol OH of C₂H₆O₇P₂": 1, "H₂O": 2, "O": 1}, "the_ligands'_movable_protons_are_on": {"phosphoryl O": 2, "alcohol O, bound to the centre": 1}, "free_energy_kJ_per_mol": 2}]}, "its_clusters_with_outer_waters": [{"hydrogen_bonds_given_to_the_outer_waters": 8, "hydrogen_bonds_taken_from_them": 7, "ωB97M-V_charge_on_them_e": 0.23, "B3LYP-D4_bonds_to_the_centre_Å": {"phosphoryl O of C₂H₆O₇P₂": [1.956, 1.959], "O": [1.597], "H₂O": [2.07, 2.074, 2.348]}, "ωB97M-V_chemical_potential_less_that_with_no_outer_waters_kJ_per_mol": -46.9}], "the_first_cluster's_B3LYP-D4_atoms_Å": "V 0.000 0.000 0.000; O 0.782 0.313 -1.765; P 0.718 -0.334 -3.151; O 1.709 -1.580 -3.156; O 1.004 0.629 -4.264; C -0.931 -1.125 -3.362; C -1.030 -1.816 -4.726; O -1.855 -0.059 -3.197; P -1.221 -2.313 -1.977; O -0.950 -1.578 -0.666; O -0.128 -3.474 -2.162; O -2.574 -2.951 -2.030; H -2.014 -2.290 -4.840; H -0.901 -1.075 -5.526; H -0.257 -2.589 -4.832; O -0.365 -0.688 1.923; O 1.514 1.213 0.723; O 1.736 -1.549 0.316; O -1.158 1.100 0.021; H 2.546 -1.431 -2.602; H -2.709 -0.245 -3.682; H 0.750 -3.116 -2.424; H 0.424 -0.673 2.507; H -0.758 -1.606 1.984; H 1.934 0.864 1.541; H 2.254 1.373 0.072; H 1.437 -2.493 0.368; H 2.473 -1.511 -0.332; O 3.698 -1.086 -1.565; H 3.776 -0.107 -1.413; H 4.594 -1.437 -1.677; O 0.780 -4.092 0.566; H -0.005 -3.855 1.112; H 0.429 -4.169 -0.339; O -4.474 -3.093 -3.984; H -3.752 -3.097 -3.309; H -4.162 -3.682 -4.687; O -1.385 -3.149 2.031; H -2.221 -3.245 1.497; H -1.587 -3.502 2.910; O -4.145 -0.389 -4.521; H -4.312 -1.359 -4.463; H -3.802 -0.215 -5.430; O 2.580 2.685 -3.322; H 2.024 1.978 -3.731; H 3.272 2.872 -3.975; O -3.601 -3.345 0.489; H -4.013 -4.222 0.515; H -3.284 -3.236 -0.440; O -2.943 0.280 -6.915; H -2.166 0.806 -6.602; H -3.462 0.895 -7.455; O 3.515 1.562 -1.047; H 4.277 2.071 -0.731; H 3.209 2.014 -1.881; O 2.257 -0.465 2.757; H 2.371 -1.070 1.989; H 2.944 -0.683 3.404; O -0.813 1.760 -5.986; H -0.259 2.109 -6.699; H -0.182 1.328 -5.360; O -1.773 2.462 2.442; H -1.577 2.002 1.601; H -1.412 1.871 3.120"}], "notes_on_the_results": {"doubts": ["[VO(H₂O)₅]²⁺: In a cluster with outer waters: It has an imaginary wavenumber of 115i cm⁻¹, which was counted as real, so it may not be a minimum."]}, "run_times": ["a search by a learned potential (OrbMol-v2, with a cheap continuum), with single points by B3LYP-D4 in C-PCM water in PySCF, 3 runs (3 to 20 atoms): 18 to 168 s each on 8 vCPUs (AMD EPYC, Intel Xeon).", "relaxation of the likeliest forms by B3LYP-D4 in C-PCM water, in PySCF, 5 runs (17 atoms): 170 to 589 s each on 8 vCPUs (AMD EPYC).", "a search by a learned potential (OrbMol-v2, with a cheap continuum), with single points and forces by B3LYP-D4 in C-PCM water in PySCF (17 atoms): 227 s on 8 vCPUs (AMD EPYC).", "relaxation of the likeliest forms by B3LYP-D4 in C-PCM water, in PySCF (3 atoms): 17 s on 4 vCPUs (AMD EPYC).", "vibrations by B3LYP-D4 in C-PCM water, in PySCF (3 atoms): 5 s on 4 vCPUs (AMD EPYC).", "def2-TZVPD single points in PySCF, in four functionals in SMD water, and in ωB97M-V also in C-PCM and a vacuum, 11 runs (3 to 17 atoms): 11 to 671 s each on 4 vCPUs (AMD EPYC).", "vibrations by B3LYP-D4 in C-PCM water, in PySCF, 5 runs (14 to 17 atoms): 173 to 328 s each on 16 vCPUs (AMD EPYC, Intel Xeon).", "a search of outer waters by a learned potential (OrbMol-v2, with a cheap continuum), 11 runs (53 to 64 atoms): 618 to 1,639 s each on 32 vCPUs (AMD EPYC, Intel Xeon).", "relaxation with outer waters by B3LYP-D4 in C-PCM water, in PySCF, 9 runs (53 atoms): 677 to 2,000 s each on 16 vCPUs (AMD EPYC, Intel Xeon).", "vibrations with outer waters by B3LYP-D4 in C-PCM water, in PySCF, 22 runs (53 to 64 atoms): 1,454 to 4,974 s each on 32 vCPUs (AMD EPYC, Intel Xeon).", "def2-TZVPD single points in PySCF, in three functionals in SMD water, 3 runs (53 atoms): 1,450 to 1,956 s each on 16 vCPUs (AMD EPYC, Intel Xeon).", "a search by a learned potential (OrbMol-v2, with a cheap continuum), with single points by B3LYP-D4 in C-PCM water in PySCF (17 atoms): 123 s on 16 vCPUs (AMD EPYC).", "a search by a learned potential (OrbMol-v2, with a cheap continuum), with single points and forces by B3LYP-D4 in C-PCM water in PySCF, 2 runs (17 to 31 atoms): 117 to 3,734 s each on 16 vCPUs (Intel Xeon).", "def2-TZVPD single points in PySCF, in three functionals in SMD water, 7 runs (53 to 61 atoms): 619 to 2,170 s each on 32 vCPUs (AMD EPYC, Intel Xeon).", "relaxation of the likeliest forms by B3LYP-D4 in C-PCM water, in PySCF (31 atoms): 2,505 s on 16 vCPUs (Intel Xeon).", "def2-TZVPD single points in PySCF, in four functionals in SMD water, and in ωB97M-V also in C-PCM and a vacuum, 4 runs (25 to 31 atoms): 1,178 to 1,826 s each on 8 vCPUs (AMD EPYC, Intel Xeon).", "vibrations by B3LYP-D4 in C-PCM water, in PySCF, 2 runs (25 to 28 atoms): 1,245 to 1,675 s each on 32 vCPUs (AMD EPYC, Intel Xeon).", "relaxation with outer waters by B3LYP-D4 in C-PCM water, in PySCF, 2 runs (61 to 64 atoms): 2,405 to 2,476 s each on 32 vCPUs (AMD EPYC).", "def2-TZVPD single points in PySCF, in three functionals in SMD water (64 atoms): 1,817 s on 60 vCPUs (Intel Xeon)."]}